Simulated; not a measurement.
{"formula": "Y2C", "space_group": "R-3m", "property": "lattice thermal conductivity", "of": {"temperature_K": 300}, "method": {"name": "the phonons' Boltzmann equation with three-phonon, four-phonon and isotope scattering but none by electrons or spins, and wave-like tunnelling between branches, on forces from r²SCAN+rVV10", "program": "The DFT code, phono3py 4.13 and FourPhonon 1.3, with our own scripts for the force constants", "known_error": "In our test on six metals, against the lattice's part in published calculations that have the electrons' scattering, three came within 15% and three were about 2 to 4 times too high, and four carbides and nitrides that we checked for their high values were 4 to 9 times too high."}, "notes": ["The conductivity is a mean over directions, for the perfect lattice as it is at 0 K, whether or not that survives to this temperature.", "The force constants were fitted to the forces in 96 randomly displaced supercells, without the long-range forces of Born charges, which need a gap.", "Across weak bonds the value is the least sure: in three layered crystals, other random supercells moved it by 11 to 24%, and the ratio of the best direction to the worst by up to 37%.", "The forces are those of its ferromagnetic order at 0 K. Heat that the spins carry is left out, and so is their scattering of phonons.", "The strongest bonds set the cubic forces' share, which says little of a loosely held atom.", "The carriers' medians are weighted by the heat that each mode carries, and that of the free path needn't be the product of the other two. These medians follow whichever modes still carry the heat, so more scattering can raise them.", "The carriers' speed along a direction is only its part that way, and the figures that name no direction are of the mean.", "Branches are counted from the lowest at each wavevector.", "The phonons' mesh has 6,615 wavevectors, and a listed mode's share of the heat is that of all its equivalent wavevectors together. The modes nearest Γ also stand for the longer waves that the mesh misses, so their shares, and those of the lowest frequencies, depend on the mesh.", "The grains' walls are taken to scatter every phonon.", "The heat capacity and the diffusivity too are the vibrations' alone.", "The supercells' electrons are smeared by 0.2 eV, which weakens any anomaly that comes from the Fermi surface.", "Wavevectors q are in the reciprocal axes of the conventional cell."], "caution": "Some of these results are doubtful; see the notes after them.", "values": {"conductivity_W_per_m_K": 18, "conductivity_by_axis_W_per_m_K": {"a": 22, "b": 22, "c": 9.9}, "isotopically_pure_conductivity_W_per_m_K": 18, "conductivity_in_100_nm_grains_W_per_m_K": 10, "lattice_thermal_diffusivity_mm2_per_s": 11, "isochoric_heat_capacity_MJ_per_m3_K": 1.6, "heat_carriers": {"median_free_path_nm": 58, "median_speed_km_per_s": 3.1, "median_lifetime_ps": 19, "percent_of_heat_capacity_that_carries_half_the_heat": 3.4}, "heat_carriers_along_the_best_direction": {"median_speed_km_per_s": 2.4, "median_lifetime_ps": 16, "percent_of_heat_capacity_that_carries_half_the_heat": 2.9}, "heat_carriers_along_the_worst_direction": {"median_speed_km_per_s": 3.2, "median_lifetime_ps": 67, "percent_of_heat_capacity_that_carries_half_the_heat": 0.1}, "frequency_below_which_heat_is_carried_cm-1": {"50%": 77, "90%": 145}, "percent_of_heat_by_frequency_cm-1": {"0 to 20": 8, "20 to 40": 19, "40 to 60": 12, "60 to 80": 13, "80 to 100": 16, "100 to 120": 12, "120 to 140": 9, "140 to 160": 4, "160 to 180": 4, "over 180": 3}, "percent_of_heat_by_branch": {"1": 31, "2": 29, "3": 29, "4": 4, "5": 4, "6": 0, "7 to 9": 2}, "modes_that_carry_the_most_heat": [{"branch": 3, "at": "q = (0, 0, 1/5)", "equivalent_wavevectors": 2, "frequency_cm-1": 18, "speed_km_per_s": 4.9, "lifetime_ps": 720, "percent_of_heat": 2.7}, {"branch": 1, "at": "q = (1/21, 0, 1/5)", "equivalent_wavevectors": 6, "frequency_cm-1": 20, "speed_km_per_s": 3.9, "lifetime_ps": 300, "percent_of_heat": 2.4}, {"branch": 3, "at": "q = (1/21, 0, 0)", "equivalent_wavevectors": 6, "frequency_cm-1": 29, "speed_km_per_s": 5.7, "lifetime_ps": 96, "percent_of_heat": 2.0}, {"branch": 2, "at": "q = (0, 1/21, 1/5)", "equivalent_wavevectors": 6, "frequency_cm-1": 19, "speed_km_per_s": 3.8, "lifetime_ps": 220, "percent_of_heat": 1.7}, {"branch": 3, "at": "q = (0, 1/21, 1/5)", "equivalent_wavevectors": 6, "frequency_cm-1": 32, "speed_km_per_s": 5.4, "lifetime_ps": 99, "percent_of_heat": 1.5}, {"branch": 3, "at": "q = (1/21, 0, 1/5)", "equivalent_wavevectors": 6, "frequency_cm-1": 30, "speed_km_per_s": 5.3, "lifetime_ps": 83, "percent_of_heat": 1.2}, {"branch": 2, "at": "q = (1/21, 0, 0)", "equivalent_wavevectors": 6, "frequency_cm-1": 18, "speed_km_per_s": 3.5, "lifetime_ps": 130, "percent_of_heat": 1.0}, {"branch": 2, "at": "q = (1/21, 0, 1/5)", "equivalent_wavevectors": 6, "frequency_cm-1": 20, "speed_km_per_s": 3.4, "lifetime_ps": 140, "percent_of_heat": 0.8}], "heat_capacity_weighted_anharmonic_linewidth_percent_of_frequency": 1.9, "cubic_forces_at_classical_thermal_displacements_percent_of_harmonic": 17, "four_phonon_percent_of_heat_carrying_phonons_scattering": 4, "tunnelling_percent_of_conductivity": 0}, "structure": {"cell": {"a": 3.609, "c": 18.311}, "sites": [["Y", "6c", 0, 0, 0.2601], ["C", "3a", 0, 0, 0]], "relaxed_in": "r²SCAN+rVV10", "starting_structure": "a measured one from the Crystallography Open Database"}, "ground_state": {"method": "r²SCAN+rVV10", "program": "dft", "energy_above_hull_meV_per_atom": 0, "magnetic_order": "ferromagnetic"}, "notes_on_the_results": {"notes": ["Its phonons live so long that scattering by electrons, which is left out, may well dominate. So the conductivity may be several times too high, and fall too fast with temperature.", "In r²SCAN+rVV10 the crystal has no gap, or one of under 0.1 eV. Heat that electrons carry, which is most of a good metal's, is left out, and so is their scattering of phonons. In our test, InAs, InSb and black phosphorus, whose calculated gaps are under 0.1 eV, came within 13% of their measured conductivities. Cu, TiC and θ-TaN came within 15% of the lattice's part in published calculations that have that scattering, but W was 4 times as high. Al was about 2 to 3.5 times as high as published even without it.", "The conductivity would be 5% higher without four-phonon scattering, and 6% lower in the relaxation-time approximation.", "Our own correction for the longest sound waves, which phono3py's mesh samples poorly, gives 6% of the conductivity.", "A separate calculation of its harmonic spectrum, by frozen waves, found no imaginary mode at its own wavevectors.", "The remaining notes are on the crystal's structure and ground state.", "Learned potentials relaxed some other structures of this formula and put them higher, and DFT didn't calculate them, so one may still be lower.", "DFT often gives a metal weak moments that the real one lacks, so this one's may not be real."]}, "run_times": {"this_property": ["Drawing of randomly displaced supercells: 1 s on 4 vCPUs (Intel Xeon).", "r²SCAN+rVV10 single point, 100 runs (spin-polarised): from 43 s (18 atoms, 48 k-points) to 5.7 min (30 atoms, 80 k-points) on 16 vCPUs, summing to 3.1 h.", "phono3py and FourPhonon, phonon Boltzmann transport with three-phonon scattering and randomly sampled four-phonon processes, after a fit of force constants to given forces (3 atoms, 6,615 three-phonon q-points): 5.2 min on 16 vCPUs (AMD EPYC).", "Together these used 50 vCPU-hours."]}}